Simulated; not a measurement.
{"formula": "PbMoO4", "space_group": "I4_1/a", "property": "the band gap as a Kohn–Sham gap plus an explicit derivative discontinuity", "method": {"name": "the GLLB-SC potential, starting from the crystal as relaxed in r²SCAN", "program": "GPAW 26.7.0", "run_in": "GLLB-SC", "in_general": "Kuisma and colleagues' potential (2010) models exact exchange, and jumps when an electron is added. It runs self-consistently on the ground state's structure, in any antiferromagnetic order, without spin–orbit coupling. Against measured gaps (Tran and Blaha's list, 2017), at measured cells, ours err by 0.35 eV without bias for 29 common s–p semiconductors. They average 0.8 eV too high for 19 wide-gap insulators, and 0.9 too low for four copper(I) compounds. GPAW gives the levels and the discontinuity, and our own scripts find the band edges. Any check in JDFTx uses pseudopotentials from an atomic solver of our own, since it can't read GPAW's files."}, "values": {"band_gap_in_GLLB-SC_in_eV": 4.12, "excess_of_the_least_direct_gap_over_the_band_gap_in_GLLB-SC_in_eV": 0.14}, "structure": {"origin_choice": 2, "cell": {"a": 5.455, "c": 12.067}, "sites": [["Pb", "4a", 0, 0.25, 0.125], ["Mo", "4b", 0, 0.25, 0.625], ["O", "16f", 0.1385, 0.0165, 0.7063]], "relaxed_in": "r²SCAN", "starting_structure": "a measured one from the Crystallography Open Database"}, "notes_on_the_results": {"notes": ["Band gap in GLLB-SC, by GPAW, on the structure that r²SCAN gave: 4.12 eV, indirect, from a point near k = (0.33, 0.41, 0) to a point near k = (0.48, 0.06, 0.02). The least direct gap is 4.25 eV, at a point near k = (0.47, 0, 0). Here k is in the reciprocal axes of the conventional cell.", "The Kohn–Sham levels lie 3.16 eV apart, and the derivative discontinuity raises the empty ones by 0.95 eV.", "Band gap in r²SCAN itself, by our DFT code in the ground state: 2.99 eV, indirect, from a point near k = (0.34, 0.4, 0) to a point near k = (0.47, 0.03, 0.08)."]}, "run_times": {"this_calculation": ["GPAW, GLLB-SC ground state and band-edge search (12 atoms, 75 k-points): 2.7 min on 16 vCPUs (AMD EPYC)."]}}